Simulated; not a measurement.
{"formula": "HfSn(PO4)2", "space_group": "C2/m", "property": "electric field gradients and quadrupole couplings", "method": {"name": "r²SCAN", "program": "dft", "known_error": "In our tests on 74 crystals, 83 quadrupole couplings of various elements lay typically 10% from the measured ones, and within 25% four times in five, though small ones can be far off."}, "notes": ["The gradients are for atoms at rest. Vzz is the tensor's principal value of largest size. A coupling is the size of eQVzz/h, for the isotope's tabulated quadrupole moment Q (Stone, IAEA, INDC(NDS)-0833, 2021). A site's number counts its element's sites in the structure's order.", "Spin–orbit coupling is left out, which can move the gradients at and beside Hf and Sn. In our tests it moved some heavy elements' by next to nothing, and Bi's in Bi₂Se₃ by over half.", "The remaining notes are on the crystal's structure and ground state.", "The gap in r²SCAN is typically 20 to 30% too narrow, by our tests."], "structure": {"cell": {"a": 8.341, "b": 5.349, "c": 7.483, "beta": 89.74}, "sites": [["Hf", "2a", 0, 0, 0], ["Sn", "2c", 0, 0, 0.5], ["P", "4i", 0.3559, 0, 0.7721], ["O", "4i", 0.2329, 0, 0.9249], ["O", "4i", 0.2845, 0, 0.5877], ["O", "8j", 0.0371, 0.2639, 0.2017]], "relaxed_in": "r²SCAN", "starting_structure": "a calculated one from the Alexandria database"}, "values": {"sites": {"Hf": {"Vzz_1e21_V_per_m2": -18.8, "asymmetry": 0.25, "isotope": "177Hf", "quadrupole_coupling_size_MHz": 1533, "highest_NQR_line_MHz": 327}, "Sn": {"Vzz_1e21_V_per_m2": -9.8, "asymmetry": 0.51}, "P": {"Vzz_1e21_V_per_m2": -3.08, "asymmetry": 0.04}, "O1": {"Vzz_1e21_V_per_m2": 9.16, "asymmetry": 0.13, "Vzz_axis": "towards a neighbouring P", "isotope": "17O", "quadrupole_coupling_size_MHz": 5.67, "highest_NQR_line_MHz": 1.7}, "O2": {"Vzz_1e21_V_per_m2": 8.01, "asymmetry": 0.39, "Vzz_axis": "towards a neighbouring P", "isotope": "17O", "quadrupole_coupling_size_MHz": 4.96, "highest_NQR_line_MHz": 1.45}, "O3": {"Vzz_1e21_V_per_m2": 8.7, "asymmetry": 0.38, "Vzz_axis": "towards a neighbouring P", "isotope": "17O", "quadrupole_coupling_size_MHz": 5.38, "highest_NQR_line_MHz": 1.57}}}, "ground_state": {"method": "r²SCAN", "program": "dft", "energy_above_hull_meV_per_atom": 55, "magnetic_order": "none"}, "notes_on_the_results": {"notes": ["By Löwdin's projections, O1's p orbital along the axis of Vzz holds 1.55 electrons, and the two across it 1.77 each on average; O2's p orbital along the axis of Vzz holds 1.55 electrons, and the two across it 1.76 each on average; O3's p orbital along the axis of Vzz holds 1.55 electrons, and the two across it 1.76 each on average. These counts move charge from anions to cations, so they compare only between sites with like neighbours, and to about 0.03 electron. In our tests such counts followed large changes of a gradient, but not always those of about 10%."]}, "run_times": {"this_property": ["r²SCAN single point with electric field gradients (12 atoms, 240 k-points): 15 s on 4 vCPUs (AMD EPYC).", "r²SCAN single point (12 atoms, 240 k-points): 23 s on 4 vCPUs (AMD EPYC).", "Together these used 2.5 vCPU-minutes."]}}